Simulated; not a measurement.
{"formula": "Ti6Ir5Cu", "space_group": "Cmmm", "property": "relaxed structure and formation energy", "method": {"name": "r²SCAN", "program": "dft", "known_error": "On alloys and other crystals with few anions or none in our tests, it missed measured formation enthalpies by 0.05 eV per atom and volumes by 1.5% on average. Its competing phases and elements may have used any of our builds. Put on one zero, their energies agreed within 0.13 meV per atom in nine of ten, but about one magnetic run in fifty ended in another state."}, "notes": ["A learned potential took the relaxation's first steps, and DFT finished it. No distortion of lower symmetry was looked for, except any that an order of spins or orbitals brings, so the crystal may be unstable against one.", "The values with spin–orbit coupling rest on a further run, with no atom moved. All the others leave it out.", "The hull is built from a list of measured and predicted phases of these elements, in the same method. Most of those were relaxed by a learned potential and then loosely by DFT, which in a few left the potential's cell as it was.", "In our tests the cohesive energies of 22 transition metals missed by 0.4 eV per atom on average, and a compound carries its elements' errors in proportion.", "The states at the Fermi level are averaged over about 0.1 eV.", "A label such as Ti1 counts that element's sites, in the structure's order.", "The formation energy is relative to ω-Ti (lower in r²SCAN than its usual form), fcc Ir and fcc Cu.", "Our list of phases has no other structure of this formula, so none was compared."], "structure": {"cell": {"a": 4.165, "b": 12.491, "c": 6.8}, "sites": [["Ti", "4k", 0, 0, 0.2536], ["Ti", "8n", 0, 0.3341, 0.2502], ["Ir", "2b", 0.5, 0, 0], ["Ir", "4i", 0, 0.168, 0], ["Ir", "4j", 0, 0.1636, 0.5], ["Cu", "2c", 0.5, 0, 0.5]], "relaxed_in": "r²SCAN", "before_relaxation": {"source": "a calculated one from the Alexandria database", "space_group": "Cmmm", "cell": {"a": 4.181, "b": 12.537, "c": 6.878}, "sites": [["Ti", "4k", 0, 0, 0.2528], ["Ti", "8n", 0, 0.3337, 0.2503], ["Ir", "2b", 0.5, 0, 0], ["Ir", "4i", 0, 0.1682, 0], ["Ir", "4j", 0, 0.1632, 0.5], ["Cu", "2c", 0.5, 0, 0.5]]}}, "values": {"formation_energy_eV_per_atom": -0.812, "energy_above_hull_meV_per_atom": 22, "cohesive_energy_eV_per_atom": 6.45, "band_gap_eV": 0.0, "states_at_fermi_level_per_eV_per_atom": 0.78, "unenhanced_sommerfeld_coefficient_mJ_per_K2_per_mol_of_atoms": 1.84, "density_g_per_cm3": 12.32, "volume_Å3_per_atom": 14.74, "magnetic_order": "none", "formation_energy_with_spin_orbit_eV_per_atom": -0.807, "band_gap_with_spin_orbit_eV": 0.0, "states_at_fermi_level_with_spin_orbit_per_eV_per_atom": 0.79, "dimensions_of_bonding": 3, "is_polar": false, "nearest_neighbours_Å": {"Ti–Ir": 2.64, "Ti–Cu": 2.67}, "neighbours": {"Ti1": "6 Ir (2 at 2.64, 2 at 2.70 and 2 at 2.72 Å), 2 Cu at 2.67 Å and 6 Ti (4 at 2.94, 1 at 3.35 and 1 at 3.45 Å)", "Ti2": "1 Cu at 2.68 Å, 7 Ir (2 at 2.68, 4 at 2.69 and 1 at 2.72 Å) and 6 Ti (2 at 2.94, 2 at 2.96 and 2 at 3.40 Å)", "Ir1": "8 Ti (4 at 2.68 and 4 at 2.70 Å) and 4 Ir at 2.96 Å [cuboctahedron]", "Ir2": "8 Ti (2 at 2.68, 4 at 2.69 and 2 at 2.72 Å) and 4 Ir (2 at 2.92 and 2 at 2.96 Å) [cuboctahedron]", "Ir3": "8 Ti (2 at 2.64, 4 at 2.69 and 2 at 2.72 Å), 2 Cu at 2.92 Å and 2 Ir at 3.00 Å", "Cu": "8 Ti (4 at 2.67 and 4 at 2.68 Å) and 4 Ir at 2.92 Å [cuboctahedron]"}, "lowest_mixture_of_other_formulas": [{"formula": "TiIr", "space_group": "Cmmm", "share_of_atoms": 0.708, "formation_energy_eV_per_atom": -0.957, "structure_is_from": "OQMD"}, {"formula": "Ti2Ir", "space_group": "I4/mmm", "share_of_atoms": 0.188, "formation_energy_eV_per_atom": -0.781, "structure_is_by_analogy": true}, {"formula": "TiCu4", "space_group": "Pnma", "share_of_atoms": 0.104, "formation_energy_eV_per_atom": -0.091, "structure_is_from": "the Materials Project"}], "energy_above_that_mixture_meV_per_atom": 22}, "notes_on_the_results": {"notes": ["No lower state came from starting with parallel or opposed spins."]}, "run_times": {"relaxation_and_ground_state": ["The learned potential PET-MAD, first guess at the structure, which DFT may not use (12 atoms): 17 s on 4 vCPUs (AMD EPYC).", "r²SCAN single point, 17 runs (12 atoms): from 13 s (48 k-points, spin-polarised) to 56 s (192 k-points, spin-polarised, light settings) on 4 vCPUs, summing to 8.4 min.", "r²SCAN single point, 4 runs (spin-polarised, light settings): from 14 s to 16 s (both of those: 12 atoms, 192 k-points) on 16 vCPUs (AMD EPYC), summing to 61 s.", "r²SCAN relaxation, 2 runs (12 atoms): 13 s (216 k-points, 6 steps) and 18 s (480 k-points, 5 steps) on 16 vCPUs (AMD EPYC).", "r²SCAN single point with band energies (12 atoms, 240 k-points, bands at 204 k-points): 17 s on 16 vCPUs (AMD EPYC).", "r²SCAN single point with density of states (12 atoms, 144 k-points, 1,152-point k-mesh for the density of states): 12 s on 16 vCPUs (AMD EPYC).", "r²SCAN+SOC single point with density of states (12 atoms, 144 k-points, 1,152-point k-mesh for the density of states): 41 s on 16 vCPUs (AMD EPYC).", "Together these used 78 vCPU-minutes."]}}